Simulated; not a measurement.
{"material": "amorphous C₅₂Si₂₆N₂₂ at 2.565 g/cm³", "family": "covalent amorphous films", "design": {"base": "C", "second": "Si", "second_percent": 26, "third": "N", "third_percent": 22, "fourth": null, "fourth_percent": 0, "packing": 84}, "nominal_atomic_percent": {"C": 52.0, "N": 22.0, "Si": 26.0}, "method": "One cell of this glass, which learned potentials quenched from the melt and DFT then relaxed. One cell's values scatter about the glass's. Springs hindered gas molecules from forming while it was hot, and where there is Si they also hinder any O from bonding to C or H. The density is an input. So fast a quench leaves far more dangling bonds than a real film has, and the composition may really crystallise or unmix. VASP then calculated the cells in r²SCAN+rVV10 at one k-point, without spin. A cell counts as relaxed if no force is over 0.15 eV/Å. A learned potential proposes how the ions follow a strain or a field, and directions in which it slides are pinned. That can leave one cell's modulus a fifth too high. The moduli are Voigt's averages, an upper bound. Neighbours are counted within 0.4 Å of the sum of their covalent radii but not across four-membered rings, and their means are over the atoms other than hydrogen. The mean bond length averages each kind of bond's median, and leaves out bonds to hydrogen. The formation energy is from the elements' crystals and molecules, whose runs had their own cutoff and k-meshes, with no correction. The electrons' responses are plain r²SCAN's. The spectrum is of independent electrons on a finer mesh, with the empty bands raised by HSE06's shift. The index is at 633 nm, from ε∞ in a finite field, with that spectrum's dispersion. A defect's absorption can pull a cell's index below √ε∞.", "check_against_measurements": {"summary": "Against measurements on deposited films, at their measured densities, this method's mean error, and its root-mean-square error in a change, were: Young's modulus 15% high and 31% (9 cases, and 4 with no value); index 31% high and 76% (10 cases, and 7 with no value); dielectric constant κ 4% low and 23% (13 cases, and 1 with no value). Over amorphous materials of all sorts, they were 1% high and 2% for 50 bond lengths, and 1% high and 13% for 53 coordination numbers. The index did no better than predicting no change. No formation energy or thermal conductivity was compared.", "properties": {"Young's modulus": {"bar": "missed, with an error in a change of 31%, against a bar of 22% and 143% for predicting no change", "least_change_taken_as_resolved": "37%"}, "dielectric constant κ": {"bar": "missed, with an error in a change of 23%, against a bar of 15% and 40% for predicting no change", "least_change_taken_as_resolved": "27%"}, "mean bond length": {"bar": "missed, with an error in a change of 2.7% among films, against a bar of 2% and 22% for predicting no change", "least_change_taken_as_resolved": "4%"}, "mean coordination number": {"bar": "missed, with an error in a change of 13% (15% among films), against a bar of 10% and 69% for predicting no change", "least_change_taken_as_resolved": "17%"}}, "failed": {"refractive index": "an error in a change of 76%, against a bar of 3.5% and 18% for predicting no change"}}, "atoms_in_the_cell": {"C": 52, "N": 22, "Si": 26}, "density_g_per_cm3": 2.565, "youngs_modulus_gpa": 217.963, "mean_coordination": 3.32, "mean_bond_length_angstrom": 1.666, "formation_energy_ev_per_atom": 0.056, "pressure_gpa": -0.881, "bulk_modulus_gpa": 142.455, "shear_modulus_gpa": 87.536, "hse06_gap_between_levels_at_gamma_ev": 0.357, "failures": ["It gave no response to a field. Its ε∞ was very uneven or far too large, as a level in the gap can make it, and is left out."], "structure_from_the_learned_potential": {"cubic_cell_side_angstrom": 10.249, "positions_angstrom": {"C": [[9.152, 8.661, 0.711], [9.941, 0.739, 6.185], [6.55, 3.44, 5.269], [5.677, 4.432, 6.136], [0.824, 2.91, 6.591], [9.273, 8.606, 5.623], [2.832, 4.31, 6.244], [4.132, 8.005, 1.708], [1.307, 10.072, 2.321], [6.102, 7.48, 9.622], [1.627, 9.909, 9.258], [1.629, 8.931, 10.228], [5.345, 7.69, 5.43], [0.305, 8.112, 6.337], [4.215, 1.169, 5.287], [9.567, 10.009, 5.159], [1.123, 1.841, 7.616], [3.559, 9.264, 1.461], [1.064, 7.164, 8.593], [3.213, 1.172, 0.228], [2.076, 3.28, 5.744], [6.944, 4.862, 5.504], [5.633, 0.09, 0.174], [5.952, 2.935, 2.062], [10.24, 9.811, 2.684], [5.222, 2.854, 0.923], [0.677, 8.267, 7.717], [3.47, 0.92, 3.095], [3.821, 1.917, 4.187], [1.13, 6.775, 0.804], [9.712, 0.249, 3.878], [1.931, 7.537, 1.776], [4.216, 6.981, 5.403], [0.524, 0.563, 7.291], [4.629, 0.567, 6.317], [1.287, 7.638, 9.893], [1.473, 1.898, 3.776], [2.256, 0.913, 9.526], [8.903, 7.398, 4.668], [4.177, 0.201, 0.783], [8.566, 2.705, 6.669], [2.037, 9.061, 1.43], [2.407, 2.497, 4.57], [9.444, 8.826, 1.993], [2.081, 0.859, 2.972], [1.185, 5.579, 8.59], [9.82, 2.265, 5.889], [0.87, 9.644, 8.082], [7.27, 2.344, 6.091], [4.381, 0.127, 2.308], [3.186, 7.048, 2.118], [1.926, 2.034, 8.699]], "N": [[6.8, 8.239, 2.331], [0.011, 4.376, 0.942], [6.909, 9.883, 7.701], [5.686, 2.217, 8.325], [7.738, 7.136, 7.329], [7.831, 2.559, 0.093], [0.662, 5.118, 3.671], [8.665, 6.026, 2.181], [4.376, 4.659, 3.638], [8.968, 3.074, 2.919], [9.776, 5.506, 6.21], [2.862, 4.36, 1.135], [1.252, 7.486, 5.565], [2.554, 3.198, 9.043], [8.754, 8.266, 9.878], [6.314, 8.397, 5.427], [4.245, 5.09, 8.591], [7.454, 0.811, 2.458], [8.68, 5.65, 9.563], [6.549, 4.647, 8.972], [8.847, 3.496, 7.787], [5.328, 5.717, 1.145]], "Si": [[9.759, 4.585, 2.615], [5.776, 7.394, 1.251], [6.315, 9.964, 2.016], [0.069, 4.469, 7.407], [5.314, 3.212, 3.765], [9.553, 5.97, 0.732], [2.857, 7.964, 6.016], [8.348, 7.595, 2.895], [3.73, 9.633, 7.47], [6.202, 1.893, 9.954], [5.727, 9.191, 8.94], [5.419, 5.74, 9.661], [7.747, 2.35, 1.894], [0.202, 6.224, 4.78], [1.474, 5.012, 0.341], [6.258, 1.166, 7.058], [7.807, 7.041, 9.027], [8.057, 3.982, 9.317], [3.477, 2.963, 0.347], [7.599, 8.682, 6.62], [9.884, 2.083, 3.999], [8.177, 6.086, 5.964], [3.915, 5.347, 2.109], [4.177, 5.136, 5.288], [5.463, 3.945, 7.901], [2.705, 4.671, 8.05]]}}, "structure_relaxed_by_dft": {"cubic_cell_side_angstrom": 10.249, "positions_angstrom": {"C": [[9.165, 8.672, 0.731], [9.97, 0.75, 6.174], [6.599, 3.441, 5.281], [5.659, 4.42, 6.139], [0.854, 2.898, 6.608], [9.27, 8.63, 5.633], [2.83, 4.32, 6.244], [4.114, 8.018, 1.719], [1.305, 10.067, 2.336], [6.086, 7.458, 9.602], [1.459, 9.964, 9.361], [1.546, 8.949, 0.017], [5.343, 7.678, 5.398], [0.288, 8.14, 6.356], [4.341, 1.164, 5.226], [9.569, 10.034, 5.157], [1.07, 1.864, 7.68], [3.536, 9.267, 1.44], [1.057, 7.176, 8.591], [3.165, 1.178, 0.238], [2.096, 3.273, 5.763], [6.946, 4.846, 5.541], [5.611, 0.064, 0.137], [6.012, 2.96, 2.052], [10.242, 9.825, 2.695], [5.25, 2.866, 0.918], [0.658, 8.301, 7.721], [3.476, 0.912, 3.081], [3.82, 1.901, 4.184], [1.158, 6.736, 0.78], [9.693, 0.278, 3.872], [1.944, 7.509, 1.766], [4.199, 6.976, 5.408], [0.479, 0.585, 7.331], [4.703, 0.546, 6.262], [1.263, 7.632, 9.887], [1.499, 1.918, 3.764], [2.093, 0.968, 9.651], [8.9, 7.418, 4.671], [4.153, 0.197, 0.753], [8.605, 2.683, 6.637], [2.017, 9.055, 1.447], [2.429, 2.506, 4.566], [9.467, 8.822, 2.013], [2.091, 0.864, 2.959], [1.175, 5.608, 8.565], [9.88, 2.268, 5.878], [0.794, 9.679, 8.135], [7.339, 2.287, 6.032], [4.388, 0.128, 2.283], [3.192, 7.047, 2.182], [1.771, 2.088, 8.819]], "N": [[6.781, 8.219, 2.314], [0.01, 4.353, 0.926], [6.947, 9.874, 7.707], [5.689, 2.183, 8.304], [7.756, 7.134, 7.327], [7.863, 2.532, 0.072], [0.691, 5.158, 3.64], [8.691, 6.029, 2.161], [4.396, 4.673, 3.647], [8.975, 3.082, 2.919], [9.781, 5.472, 6.156], [2.859, 4.363, 1.174], [1.259, 7.502, 5.585], [2.44, 3.268, 9.14], [8.737, 8.244, 9.928], [6.307, 8.393, 5.41], [4.253, 5.044, 8.574], [7.531, 0.748, 2.416], [8.68, 5.643, 9.545], [6.55, 4.604, 8.987], [8.823, 3.498, 7.725], [5.301, 5.719, 1.132]], "Si": [[9.773, 4.594, 2.605], [5.774, 7.388, 1.214], [6.331, 9.963, 1.979], [0.083, 4.473, 7.38], [5.407, 3.268, 3.756], [9.575, 5.953, 0.7], [2.875, 7.965, 6.093], [8.339, 7.589, 2.892], [3.695, 9.741, 7.499], [6.205, 1.876, 9.938], [5.677, 9.168, 8.867], [5.422, 5.707, 9.648], [7.766, 2.315, 1.883], [0.213, 6.248, 4.768], [1.49, 4.942, 0.283], [6.331, 1.158, 7.027], [7.8, 7.036, 9.021], [8.07, 3.97, 9.314], [3.485, 2.97, 0.392], [7.593, 8.682, 6.612], [9.908, 2.113, 3.991], [8.173, 6.065, 5.969], [3.919, 5.332, 2.132], [4.185, 5.134, 5.294], [5.487, 3.902, 7.888], [2.692, 4.679, 8.059]]}}, "run_times": ["melt and quenches on learned NEPs in LAMMPS, and an anneal on PET-MAD-S 1.6, 6 runs (100 atoms): 5,557 to 5,760 s each on 4 vCPUs (AMD EPYC).", "r²SCAN+rVV10 relaxation in VASP, 6 runs (100 atoms): 255 to 823 s each on 16 vCPUs (AMD EPYC, Intel Xeon).", "r²SCAN response to a field in VASP, with no result: 46 s on 16 vCPUs (AMD EPYC).", "r²SCAN+rVV10 elastic constants in VASP, 6 runs (100 atoms): 578 to 1,518 s each on 16 vCPUs (AMD EPYC, Intel Xeon).", "HSE06 levels in VASP, 4 runs (100 atoms): 63 to 508 s each on 16 vCPUs (AMD EPYC, Intel Xeon).", "r²SCAN optical spectrum in VASP, 4 runs (100 atoms): 386 to 500 s each on 16 vCPUs (AMD EPYC, Intel Xeon).", "r²SCAN response to a field in VASP, 3 runs (100 atoms): 1,387 to 2,911 s each on 16 vCPUs (AMD EPYC, Intel Xeon).", "r²SCAN+rVV10 force constants in VASP, 3 runs (100 atoms): 428 to 486 s each on 16 vCPUs (Intel Xeon)."]}